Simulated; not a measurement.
{"formula": "Cs2CuNbSe4", "space_group": "Fddd", "property": "formation and cohesive energy", "units": {"formation energy": "eV per atom", "cohesive energy": "eV per atom"}, "notes": ["The measured volume is a single paper's, mostly at room temperature, and other papers' can differ from it by 1 or 2%.", "These energies are for 0 K, without zero-point motion, and without spin–orbit coupling unless their method names it.", "The starting structure is a measured one from the Crystallography Open Database, with 16 atoms in the primitive cell.", "A method without structure_from relaxed the crystal itself. Its time sums all of its runs on this crystal, with any search of magnetic orders. A method with structure_from starts from that ground state, whose runs its time leaves out, and so does one with relaxed_again_from, which then relaxes the crystal by its own method. Runs on elements and free atoms, which many crystals share, are mostly left out too. Machines differ, so like runs' times can differ severalfold. K-points are counted before symmetry."], "calculated": {"the local density approximation": [{"method": "LDA", "program": "our DFT code", "notes": ["Its PAW files were made for PBE, and in tests two programs' LDA formation energies typically differed by 0.01 eV per atom, and by 0.02 in oxides."], "values": {"formation energy": -0.974}, "volume_above_measured_percent": -8.5, "vCPU_hours": 0.18, "longest_run": "Our DFT code, LDA single point with band energies (16 atoms, 20 k-points, bands at 47 k-points): 28 s on 4 vCPUs (AMD EPYC)"}], "GGAs": [{"method": "AM05", "program": "VASP 6.6.1", "values": {"formation energy": -0.965}, "volume_above_measured_percent": 2.9}, {"method": "BLYP", "program": "our DFT code", "values": {"formation energy": -1.1}, "volume_above_measured_percent": 17.1, "vCPU_hours": 0.2, "longest_run": "Our DFT code, BLYP relaxation (16 atoms, 20 k-points, 6 steps): 29 s on 4 vCPUs (AMD EPYC)"}, {"method": "PBE", "program": "VASP 6.6.1", "values": {"formation energy": -1.01}, "volume_above_measured_percent": 6.8}, {"method": "PBE", "program": "our DFT code", "values": {"formation energy": -1.009}, "volume_above_measured_percent": 6.7, "vCPU_hours": 0.28, "longest_run": "Our DFT code, PBE relaxation (16 atoms, 20 k-points, 6 steps): 27 s on 4 vCPUs (AMD EPYC)"}, {"method": "PBEsol", "program": "our DFT code", "values": {"formation energy": -0.967}, "volume_above_measured_percent": -2.6, "vCPU_hours": 0.14, "longest_run": "Our DFT code, PBEsol relaxation (16 atoms, 20 k-points, 6 steps): 21 s on 4 vCPUs (AMD EPYC)"}, {"method": "PBEsol", "program": "VASP 6.6.1", "values": {"formation energy": -0.967}, "volume_above_measured_percent": -2.5}, {"method": "revPBE", "program": "our DFT code", "values": {"formation energy": -0.995}, "volume_above_measured_percent": 15.5, "vCPU_hours": 0.2, "longest_run": "Our DFT code, revPBE relaxation (16 atoms, 20 k-points, 6 steps): 28 s on 4 vCPUs (AMD EPYC)"}, {"method": "RPBE", "program": "our DFT code", "values": {"formation energy": -0.995}, "volume_above_measured_percent": 17.8, "vCPU_hours": 0.2, "longest_run": "Our DFT code, RPBE relaxation (16 atoms, 20 k-points, 6 steps): 28 s on 4 vCPUs (AMD EPYC)"}], "GGAs with dispersion forces": [{"method": "BEEF-vdW", "program": "VASP 6.6.1", "values": {"formation energy": -1.03}, "volume_above_measured_percent": 9.5}, {"method": "optB86b-vdW", "program": "VASP 6.6.1", "values": {"formation energy": -1.007}, "volume_above_measured_percent": -1.8}, {"method": "optB88-vdW", "program": "VASP 6.6.1", "values": {"formation energy": -1.052}, "volume_above_measured_percent": -0.1}, {"method": "PBE+D3", "program": "our DFT code", "values": {"formation energy": -0.931}, "volume_above_measured_percent": -1.9, "vCPU_hours": 0.16, "longest_run": "Our DFT code, PBE+D3 relaxation (16 atoms, 20 k-points, 6 steps): 27 s on 4 vCPUs (AMD EPYC)"}, {"method": "rev-vdW-DF2", "program": "VASP 6.6.1", "values": {"formation energy": -0.997}, "volume_above_measured_percent": -1.3}, {"method": "revPBE+D3", "program": "our DFT code", "values": {"formation energy": -0.849}, "volume_above_measured_percent": -1.8, "vCPU_hours": 0.18, "longest_run": "Our DFT code, revPBE+D3 relaxation (16 atoms, 20 k-points, 6 steps): 27 s on 4 vCPUs (AMD EPYC)"}, {"method": "rVV10", "program": "VASP 6.6.1", "values": {"formation energy": -0.994}, "volume_above_measured_percent": 0.3}, {"method": "vdW-DF-cx", "program": "VASP 6.6.1", "values": {"formation energy": -0.982}, "volume_above_measured_percent": -2.7}, {"method": "vdW-DF2", "program": "VASP 6.6.1", "values": {"formation energy": -1.096}, "volume_above_measured_percent": 10.1}, {"method": "vdW-DF3-opt2", "program": "VASP 6.6.1", "values": {"formation energy": -0.992}, "volume_above_measured_percent": -2.3}], "meta-GGAs": [{"method": "LAK", "program": "VASP 6.6.1", "values": {"formation energy": -1.188}, "volume_above_measured_percent": 5.1}, {"method": "MS2", "program": "VASP 6.6.1", "values": {"formation energy": -1.025}, "volume_above_measured_percent": 2.4}, {"method": "revTPSS", "program": "VASP 6.6.1", "notes": ["In our tests this functional took one or more elements, which it isn't run on, to energies that seem too low by over 0.1 eV per atom. A compound could do the same."], "values": {"formation energy": -0.996}, "volume_above_measured_percent": 2.8}, {"method": "r²SCAN", "program": "our DFT code", "values": {"formation energy": -1.177, "cohesive energy": 3.9}, "volume_above_measured_percent": 3.2, "vCPU_hours": 0.26, "longest_run": "Our DFT code, r²SCAN single point (16 atoms, 80 k-points): 25 s on 4 vCPUs (AMD EPYC)"}, {"method": "r²SCAN", "program": "VASP 6.6.1", "values": {"formation energy": -1.179, "cohesive energy": 3.9}, "volume_above_measured_percent": 3.1}, {"method": "r²SCAN", "program": "ABINIT 10.8.3", "values": {"formation energy": -1.174}, "volume_above_measured_percent": 3.5}, {"method": "r²SCAN+D3", "program": "our DFT code", "values": {"formation energy": -1.143}, "volume_above_measured_percent": -0.8, "vCPU_hours": 0.22, "longest_run": "Our DFT code, r²SCAN+D3 relaxation (16 atoms, 20 k-points, 5 steps): 28 s on 4 vCPUs (AMD EPYC)"}, {"method": "r²SCAN+D4", "program": "our DFT code", "values": {"formation energy": -1.148}, "volume_above_measured_percent": 0.9, "vCPU_hours": 0.3, "longest_run": "Our DFT code, r²SCAN+D4 single point (16 atoms, 80 k-points): 25 s on 4 vCPUs (AMD EPYC)"}, {"method": "r²SCAN+rVV10", "program": "our DFT code", "values": {"formation energy": -1.159, "cohesive energy": 4.07}, "volume_above_measured_percent": -1.4, "vCPU_hours": 0.41, "longest_run": "Our DFT code, r²SCAN+rVV10 relaxation (16 atoms, 20 k-points, 6 steps): 33 s on 16 vCPUs (Intel Xeon)"}, {"method": "r²SCAN-L", "program": "VASP 6.6.1", "notes": ["In our tests this functional took one or more elements, which it isn't run on, to energies that seem too low by over 0.1 eV per atom. A compound could do the same."], "values": {"formation energy": -1.131}, "volume_above_measured_percent": 4.0}, {"method": "SCAN", "program": "VASP 6.6.1", "values": {"formation energy": -1.137}, "volume_above_measured_percent": 1.8}], "hybrid functionals": [{"method": "B3LYP", "program": "our DFT code", "values": {"formation energy": -1.224}, "volume_above_measured_percent": 13.5, "vCPU_hours": 1.6, "longest_run": "Our DFT code, B3LYP relaxation (16 atoms, 15 k-points, 5 steps): 3.1 min on 16 vCPUs (Intel Xeon)"}, {"method": "HSE06", "program": "our DFT code", "values": {"formation energy": -1.134}, "volume_above_measured_percent": 5.3, "vCPU_hours": 1.0, "longest_run": "Our DFT code, HSE06 relaxation (16 atoms, 15 k-points, 4 steps): 2.2 min on 16 vCPUs (Intel Xeon)"}, {"method": "HSE06+D3", "program": "our DFT code", "values": {"formation energy": -1.077}, "volume_above_measured_percent": -6.0, "vCPU_hours": 1.2, "longest_run": "Our DFT code, HSE06+D3 relaxation (16 atoms, 15 k-points, 6 steps): 1.8 min on 16 vCPUs (Intel Xeon)"}, {"method": "HSEsol", "program": "our DFT code", "values": {"formation energy": -1.123}, "volume_above_measured_percent": -1.0, "vCPU_hours": 3.3, "longest_run": "Our DFT code, HSEsol relaxation (16 atoms, 15 k-points, 5 steps): 5.4 min on 16 vCPUs (AMD EPYC)"}, {"method": "PBE0", "program": "our DFT code", "values": {"formation energy": -1.153}, "volume_above_measured_percent": 5.0, "vCPU_hours": 1.0, "longest_run": "Our DFT code, PBE0 relaxation (16 atoms, 15 k-points, 4 steps): 81 s on 16 vCPUs (AMD EPYC)"}, {"method": "r²SCAN0", "program": "our DFT code", "values": {"formation energy": -1.263}, "volume_above_measured_percent": 3.1, "vCPU_hours": 1.0, "longest_run": "Our DFT code, r²SCAN0 relaxation (16 atoms, 15 k-points, 4 steps): 89 s on 16 vCPUs (AMD EPYC)"}, {"method": "r²SCANh", "program": "our DFT code", "values": {"formation energy": -1.214}, "volume_above_measured_percent": 3.2, "vCPU_hours": 0.73, "longest_run": "Our DFT code, r²SCANh relaxation (16 atoms, 15 k-points, 4 steps): 58 s on 16 vCPUs (AMD EPYC)"}]}, "without_a_value": [{"methods": ["OFR2 in VASP"], "why": "Our set-up doesn't run it."}]}